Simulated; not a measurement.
{"material": "amorphous SiO₂/largely crystalline HfO₂ with an oxide layer of 50% Po and 50% Ti", "family": "dipole layers between amorphous silica and largely crystalline hafnia", "design": {"dopant": "Po", "codopant": "Ti", "share": 50}, "added_cations_1e14_per_cm2": {"Po": 3.63, "Ti": 3.63}, "method": "Learned potentials made this structure. NEP89 quenched the two films, and PET-MAD relaxed them, and then, with every mass set to 25 u, melted the middle of the stack at 5000 K, held it at 3200 K for 4.5 ps, cooled it to 1400 K in 9 ps and then to 100 K, and relaxed it. r²SCAN at 500 eV (PAW, Γ point, dipole correction) then relaxed it for up to 12 steps, towards 0.12 eV/Å. Atoms tagged 0 stayed where the potentials put them, and those tagged 2 moved as one body. The undoped stacks' and crystalline oxides' values were calculated beforehand in the DFT code, with the same PAW files. A threshold shift is the vacuum step of a blank, which is the same stack with a layer of HfO₂, less this stack's.", "check_against_measurements": "This method missed its check: for six elements, differences between mean shifts were 0.32 V off, where 0.25 was allowed and predicting no change gives 0.44. That supports a large change's direction, and not its size. The other quantities are unchecked. No measured shift was compared for Po. Measured with Ti alone, in other stacks: about +0.25 V for 1 nm of its oxide (Maeng et al., Applied Physics Letters 96, 082905, 2010).", "limits": "There is no silicon channel, gate metal or fixed charge, and the layer was put at the interface by hand. The potentials have no explicit long-range electrostatics. PET-MAD's energies favour large dipoles more than r²SCAN's do, so it probably exaggerates differences between layers. The slab's free faces can set its gap. The melt's height is fixed by an assumed volume for each oxide, which the added thickness mostly repeats.", "note": "This is one small glass. Its step scatters from glass to glass by 0.6 to 1.2 V, depending on the layer, so only the mean of many is a prediction. A state's shares are as the DFT code divides it among the atoms, and another division would give other shares.", "zero_of_the_shifts": "The blank only adds HfO₂ to HfO₂, which should shift nothing, yet its vacuum step lies 0.26 ± 0.05 V from that of the stack with no layer, for an unknown cause. So the zero of these shifts is unsure by about that much, and those from the blank were mostly more negative than the measured ones.", "threshold_shift_of_all_cells_V": {"mean": -0.823, "standard_error": 0.069, "cells": 125, "mean_from_the_stack_with_no_layer": -0.55}, "r2SCAN": {"vacuum_step_hafnia_less_silica_eV": -0.906, "slab_gap_eV": 3.337, "highest_filled_state_shares": {"O": 0.88, "Si": 0.01, "Hf": 0.02, "Ti": 0.01, "Po": 0.08}, "lowest_empty_state_shares": {"O": 0.28, "Si": 0.0, "Hf": 0.04, "Ti": 0.56, "Po": 0.12}, "threshold_shift_V": -0.712, "largest_force_left_eV_per_angstrom": 0.061, "dopants": {"Po": {"effective_coordination_number": 3.8, "oxygen_bond_angstrom": 2.088, "share_of_its_oxygens_on_Si": 0.43, "share_of_its_oxygens_on_Hf": 0.36}, "Ti": {"effective_coordination_number": 4.74, "oxygen_bond_angstrom": 1.909, "share_of_its_oxygens_on_Si": 0.11, "share_of_its_oxygens_on_Hf": 0.74}}, "Si_O_Si_bridges": 43, "oxygens_on_one_Si": 10, "O_O_bonds": 0}, "structure_from_the_learned_potentials": {"cell_angstrom": [10.5, 10.5, 30.0], "elements": "O O O O O O Si Si O Si Si O Si Si O O O Si O O O O O Si O Si O O O O O O Si O O Si Si Si O Si O O O O Si O O O Si O O Si Si Si O Si O O O Si O Si O O O Si O O O Si O O O Hf O Hf O O Hf O O O O O Hf Hf O O O O O O Hf O Hf O O O O Hf O O O O O O Hf Hf Hf Hf O O Hf O O O Hf Hf O O O Hf O O O Hf Hf Hf O Hf O O O Hf Hf O O Hf O O O O O Hf Ti Ti O O Po Po Po O O Ti O O O O O O Po O O O O O O Ti", "tags": "010010110101110000001111100001100101110110010101000011100010001111111111211221122212122212112112111122211112121122222122212122222121121112112111111111111111111111111111", "positions_angstrom": [[6.141, 8.973, 7.698], [7.213, 7.395, 13.006], [9.391, 1.949, 9.458], [10.166, 5.298, 6.652], [8.861, 7.208, 10.852], [6.963, 2.756, 8.81], [8.332, 3.19, 9.601], [9.995, 8.926, 15.465], [1.742, 6.793, 5.88], [4.962, 8.689, 10.639], [8.683, 5.002, 7.258], [8.722, 0.55, 11.498], [1.149, 4.375, 12.008], [7.863, 1.783, 12.162], [5.403, 3.307, 6.852], [3.148, 7.397, 8.056], [1.824, 9.548, 8.381], [3.17, 6.574, 6.652], [3.683, 3.306, 8.83], [4.172, 9.455, 9.447], [6.323, 1.316, 12.324], [0.146, 3.605, 13.028], [6.569, 8.44, 10.637], [3.54, 3.177, 10.449], [4.385, 7.137, 10.673], [0.199, 6.823, 6.402], [8.494, 9.266, 6.974], [4.538, 7.1, 5.923], [6.724, 8.22, 5.402], [4.178, 1.769, 10.904], [2.055, 3.339, 11.101], [7.877, 6.436, 7.036], [0.592, 8.653, 8.968], [0.254, 5.272, 10.981], [10.077, 9.801, 9.451], [9.032, 0.422, 9.915], [7.356, 7.243, 11.416], [7.255, 4.84, 15.517], [7.638, 0.006, 9.212], [7.279, 7.802, 14.579], [8.54, 2.099, 13.592], [3.407, 5.007, 6.903], [8.854, 4.558, 8.831], [7.27, 6.479, 15.531], [5.357, 8.448, 6.341], [5.928, 4.336, 14.73], [4.016, 9.436, 6.683], [5.038, 1.534, 15.68], [8.147, 7.855, 6.192], [7.968, 3.675, 6.572], [6.979, 1.038, 6.865], [7.304, 10.127, 7.685], [4.777, 0.843, 12.116], [5.171, 5.728, 10.326], [8.58, 4.46, 14.634], [4.506, 4.257, 7.819], [0.11, 7.644, 7.804], [5.345, 5.358, 8.732], [0.069, 7.158, 12.799], [3.329, 9.028, 8.131], [9.567, 7.525, 5.424], [6.842, 2.643, 7.2], [7.967, 3.127, 11.194], [8.58, 8.736, 14.726], [4.69, 9.727, 11.848], [9.553, 3.246, 14.188], [4.405, 4.469, 11.024], [3.433, 9.009, 14.859], [6.643, 5.85, 10.965], [10.384, 6.834, 11.227], [4.275, 6.496, 13.982], [10.303, 2.695, 15.508], [10.436, 3.654, 24.596], [3.462, 9.333, 18.906], [10.403, 0.121, 20.945], [10.434, 10.344, 23.07], [5.185, 9.226, 22.783], [6.94, 5.42, 20.86], [5.187, 6.792, 20.405], [5.184, 6.504, 22.584], [5.185, 3.974, 22.774], [6.933, 3.655, 24.593], [3.381, 2.606, 20.463], [8.684, 9.23, 22.778], [5.248, 1.581, 20.563], [6.934, 5.093, 23.064], [10.437, 6.46, 24.536], [10.432, 1.211, 24.547], [7.038, 2.73, 20.71], [1.684, 9.224, 22.779], [3.439, 2.775, 17.576], [0.802, 7.506, 18.816], [1.684, 7.752, 24.167], [3.347, 0.124, 20.915], [3.68, 4.065, 19.14], [8.685, 3.979, 22.781], [1.043, 2.486, 18.429], [7.212, 4.221, 17.004], [1.53, 10.147, 19.077], [6.917, 9.439, 19.229], [5.192, 1.253, 22.586], [8.684, 6.507, 22.581], [3.432, 8.9, 24.598], [6.996, 0.159, 20.872], [3.746, 10.47, 17.127], [1.922, 5.08, 19.131], [7.064, 4.199, 19.07], [1.684, 2.505, 24.172], [8.652, 6.807, 20.489], [5.184, 7.754, 24.17], [10.418, 8.014, 20.958], [5.504, 2.76, 18.826], [10.437, 5.091, 23.064], [3.435, 6.458, 24.539], [1.689, 6.502, 22.581], [10.433, 8.902, 24.594], [3.434, 10.339, 23.069], [8.779, 1.65, 20.535], [6.934, 6.461, 24.538], [6.935, 8.903, 24.596], [8.686, 1.259, 22.586], [1.621, 1.313, 20.347], [1.686, 3.972, 22.777], [8.702, 8.364, 19.046], [3.436, 3.652, 24.594], [3.436, 5.09, 23.064], [8.684, 7.757, 24.166], [5.186, 2.507, 24.168], [3.437, 1.21, 24.539], [1.612, 3.016, 16.478], [1.681, 1.252, 22.589], [6.894, 7.933, 20.719], [0.731, 9.152, 14.45], [6.935, 10.345, 23.071], [10.457, 4.167, 19.112], [10.461, 5.395, 20.883], [6.005, 8.654, 15.111], [8.685, 2.506, 24.173], [5.342, 8.228, 18.772], [8.735, 2.888, 18.785], [6.939, 1.212, 24.546], [2.856, 7.856, 17.533], [3.336, 7.859, 20.374], [1.709, 6.614, 20.492], [10.386, 9.146, 19.528], [4.875, 1.433, 17.418], [9.883, 10.185, 16.486], [5.088, 0.219, 19.132], [4.375, 7.52, 15.896], [1.94, 7.709, 13.559], [8.653, 1.228, 17.072], [2.879, 4.227, 15.476], [0.559, 4.914, 17.132], [1.14, 6.722, 17.075], [10.259, 7.605, 16.381], [0.014, 2.7, 20.697], [6.854, 0.327, 17.477], [2.173, 5.344, 12.823], [5.232, 5.372, 18.91], [0.876, 7.748, 10.291], [4.038, 4.457, 13.873], [3.554, 5.382, 20.962], [9.003, 0.328, 18.931], [2.128, 1.344, 15.504], [3.852, 1.062, 13.396], [2.061, 6.782, 15.373], [8.751, 5.437, 19.005], [3.572, 0.447, 15.137]]}, "structure_after_r2SCAN": {"cell_angstrom": [10.5, 10.5, 30.0], "elements": "O O O O O O Si Si O Si Si O Si Si O O O Si O O O O O Si O Si O O O O O O Si O O Si Si Si O Si O O O O Si O O O Si O O Si Si Si O Si O O O Si O Si O O O Si O O O Si O O O Hf O Hf O O Hf O O O O O Hf Hf O O O O O O Hf O Hf O O O O Hf O O O O O O Hf Hf Hf Hf O O Hf O O O Hf Hf O O O Hf O O O Hf Hf Hf O Hf O O O Hf Hf O O Hf O O O O O Hf Ti Ti O O Po Po Po O O Ti O O O O O O Po O O O O O O Ti", "tags": "010010110101110000001111100001100101110110010101000011100010001111111111211221122212122212112112111122211112121122222122212122222121121112112111111111111111111111111111", "positions_angstrom": [[6.141, 8.973, 7.698], [7.401, 7.501, 12.939], [9.391, 1.949, 9.458], [10.166, 5.298, 6.652], [8.966, 7.146, 10.801], [6.963, 2.756, 8.81], [8.337, 3.19, 9.601], [10.22, 9.095, 15.371], [1.742, 6.793, 5.88], [5.051, 8.705, 10.595], [8.683, 5.002, 7.258], [8.776, 0.567, 11.509], [1.33, 4.411, 11.978], [7.983, 1.827, 12.203], [5.403, 3.307, 6.852], [3.148, 7.397, 8.056], [1.824, 9.548, 8.381], [3.17, 6.574, 6.652], [3.683, 3.306, 8.83], [4.172, 9.455, 9.447], [6.45, 1.365, 12.413], [0.311, 3.65, 12.973], [6.655, 8.414, 10.54], [3.656, 3.164, 10.445], [4.457, 7.156, 10.666], [0.199, 6.823, 6.402], [8.494, 9.266, 6.974], [4.538, 7.1, 5.923], [6.724, 8.22, 5.402], [4.378, 1.782, 10.847], [2.191, 3.302, 11.122], [7.877, 6.436, 7.036], [0.592, 8.653, 8.968], [0.428, 5.287, 10.937], [10.077, 9.801, 9.451], [9.038, 0.424, 9.918], [7.461, 7.253, 11.359], [7.499, 5.0, 15.449], [7.638, 0.006, 9.212], [7.499, 7.95, 14.497], [8.723, 2.174, 13.603], [3.407, 5.007, 6.903], [8.854, 4.558, 8.831], [7.505, 6.64, 15.466], [5.357, 8.448, 6.341], [6.142, 4.51, 14.718], [4.016, 9.436, 6.683], [5.262, 1.728, 15.547], [8.147, 7.855, 6.192], [7.968, 3.675, 6.572], [6.979, 1.038, 6.865], [7.304, 10.127, 7.685], [4.931, 0.876, 12.093], [5.235, 5.744, 10.321], [8.794, 4.596, 14.533], [4.506, 4.257, 7.819], [0.11, 7.644, 7.804], [5.345, 5.358, 8.732], [0.215, 7.154, 12.779], [3.329, 9.028, 8.131], [9.567, 7.525, 5.424], [6.842, 2.643, 7.2], [8.023, 3.151, 11.203], [8.801, 8.873, 14.648], [4.865, 9.765, 11.804], [9.747, 3.347, 14.152], [4.502, 4.468, 11.016], [3.626, 9.151, 14.732], [6.702, 5.859, 10.977], [10.494, 6.826, 11.215], [4.483, 6.611, 13.862], [10.54, 2.871, 15.478], [10.815, 3.882, 24.512], [3.82, 9.506, 18.816], [10.774, 0.329, 20.856], [10.813, 10.572, 22.987], [5.563, 9.454, 22.7], [7.307, 5.642, 20.774], [5.557, 6.985, 20.316], [5.562, 6.732, 22.5], [5.564, 4.202, 22.69], [7.311, 3.883, 24.51], [3.744, 2.803, 20.39], [9.063, 9.458, 22.694], [5.607, 1.764, 20.471], [7.313, 5.321, 22.98], [10.816, 6.688, 24.452], [10.811, 1.439, 24.464], [7.393, 2.937, 20.628], [2.062, 9.452, 22.695], [3.746, 2.917, 17.515], [1.15, 7.667, 18.746], [2.062, 7.98, 24.084], [3.714, 0.326, 20.821], [4.043, 4.244, 19.06], [9.064, 4.207, 22.698], [1.35, 2.649, 18.354], [7.537, 4.377, 16.931], [1.897, 10.333, 18.994], [7.267, 9.626, 19.14], [5.571, 1.481, 22.503], [9.063, 6.735, 22.498], [3.81, 9.128, 24.514], [7.366, 0.368, 20.767], [4.13, 10.591, 17.014], [2.274, 5.231, 19.07], [7.416, 4.391, 18.999], [2.063, 2.733, 24.089], [9.024, 7.017, 20.41], [5.562, 7.982, 24.087], [10.803, 8.224, 20.891], [5.849, 2.939, 18.734], [10.815, 5.319, 22.981], [3.814, 6.686, 24.456], [2.068, 6.73, 22.498], [10.811, 9.13, 24.511], [3.813, 10.567, 22.986], [9.135, 1.849, 20.455], [7.312, 6.689, 24.455], [7.313, 9.131, 24.513], [9.064, 1.487, 22.503], [1.989, 1.516, 20.278], [2.065, 4.2, 22.694], [9.079, 8.572, 18.984], [3.814, 3.88, 24.511], [3.814, 5.318, 22.981], [9.062, 7.985, 24.082], [5.565, 2.735, 24.085], [3.816, 1.438, 24.455], [1.897, 3.178, 16.436], [2.059, 1.48, 22.506], [7.255, 8.153, 20.622], [0.919, 9.266, 14.296], [7.313, 10.573, 22.988], [10.796, 4.369, 19.062], [10.822, 5.613, 20.802], [6.221, 8.813, 14.996], [9.064, 2.734, 24.089], [5.705, 8.405, 18.665], [9.09, 3.087, 18.715], [7.318, 1.44, 24.463], [3.184, 8.018, 17.411], [3.698, 8.049, 20.268], [2.085, 6.794, 20.411], [10.76, 9.349, 19.467], [5.22, 1.608, 17.297], [10.126, 10.395, 16.33], [5.435, 0.388, 19.047], [4.602, 7.692, 15.741], [2.077, 7.785, 13.472], [8.987, 1.436, 17.013], [3.166, 4.388, 15.435], [0.876, 5.098, 17.08], [1.416, 6.912, 16.999], [10.521, 7.812, 16.328], [0.374, 2.906, 20.632], [7.174, 0.578, 17.358], [2.362, 5.369, 12.782], [5.594, 5.556, 18.828], [0.952, 7.781, 10.287], [4.284, 4.588, 13.822], [3.933, 5.587, 20.869], [9.347, 0.527, 18.836], [2.346, 1.475, 15.494], [3.957, 1.139, 13.322], [2.264, 6.901, 15.268], [9.103, 5.639, 18.933], [3.788, 0.58, 15.098]]}, "run_times": ["melt and quench of 2 cells with the learned potential PET-MAD, 64 runs (168 atoms): 2,137 to 4,847 s each on 4 vCPUs (AMD EPYC, Intel Xeon).", "r²SCAN relaxation, 127 runs (168 atoms): 443 to 2,405 s each on 16 vCPUs (AMD EPYC, Intel Xeon).", "HSE06 single point, 4 runs (168 atoms): 873 to 1,854 s each on 16 vCPUs (AMD EPYC, Intel Xeon)."]}